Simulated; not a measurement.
{"formula": "Ba2Nb2O7", "space_group": "Cmc2_1", "property": "point defect", "of": {"defect": "interstitial O"}, "method": {"name": "HSE06 supercell at one k-point, with the atoms held where r²SCAN left them after a search in PBEsol, and corrected for its size", "program": "VASP 6.6.1, with our DFT code for the band gap and the permittivities, and pydefect 0.10.1 for the correction"}, "notes": ["Charges from +4 to −2 were calculated, in a supercell of 88 atoms whose images lie 10.0 Å apart. There, at one mean-value k-point, away from Γ, VASP relaxed 23 defect structures with PBEsol, and then, with r²SCAN, the best at each charge that the defect held. A relaxation stops, often at its first step in the second functional, once it is predicted to gain under 4 meV more in the first or 8 meV in the second, and that gain is counted. One that runs out of steps may have up to 50 meV left. The size correction (after Kumagai and Oba) uses a static permittivity of 25 to 195 by axis.", "Only its likeliest places were calculated, so a lower one may have been missed.", "The remaining notes are on the crystal's structure and ground state.", "In a wide-gap oxide of Ti, V, Nb, Ta, Mo or W, the gap in r²SCAN is typically 0 to 15% below the measured edge of absorption, by our tests."], "caution": "Some of these results are doubtful; see the notes after them.", "structure": {"cell": {"a": 4.018, "b": 27.277, "c": 6.019}, "sites": [["Ba", "4a", 0, 0.0514, 0], ["Ba", "4a", 0, 0.2008, 0.4276], ["Nb", "4a", 0, 0.3364, 0.451], ["Nb", "4a", 0, 0.4389, 0.9934], ["O", "4a", 0, 0.0531, 0.5242], ["O", "4a", 0, 0.1527, 0.9833], ["O", "4a", 0, 0.2873, 0.6632], ["O", "4a", 0, 0.2968, 0.2116], ["O", "4a", 0, 0.3906, 0.7828], ["O", "4a", 0, 0.403, 0.2788], ["O", "4a", 0, 0.4941, 0.7899]], "relaxed_in": "r²SCAN", "starting_structure": "a guess, made by putting other elements into another crystal's structure, and relaxing or resizing it with learned potentials"}, "values": {"stable_charges": null, "transition_levels": null}, "ground_state": {"method": "r²SCAN", "program": "our DFT code", "energy_above_hull_meV_per_atom": 10, "magnetic_order": "none"}, "notes_on_the_results": {"notes": ["VASP then ran HSE06 on seven of the defect's structures and on the perfect cell, with the atoms held. Those are the states that were stable in r²SCAN or might become so, and the hybrid hasn't tested any other charge. The valence-band top is the perfect cell's highest level, moved by r²SCAN's step from its k-point to the true top, and the gap of 4.3 eV is HSE06's by our DFT code.", "Its levels in HSE06 aren't settled, since not every run finished soundly.", "Counting from the valence-band top, the study from r²SCAN's energies, in the same gap, has (+4/+3) at 0.34 eV; (+3/+1) at 1.33 eV; (+1/0) at 1.54 eV; (0/−2) at 2.04 eV. Not all of that study's levels are settled.", "These further numbers aren't settled. By HSE06's own states, at +3, +2, +1, 0, −1 and −2, (+3/+1) lies 1.27 eV above the valence-band top, (+1/0) lies 1.57 eV above the valence-band top and (0/−2) lies 2.12 eV above the valence-band top."], "on_the_method": {"known_error": "This sort of defect wasn't checked systematically, but donors' levels deeper than 0.1 eV were 0.3 eV from measured ones on average, and anion vacancies' 0.5 eV."}}, "run_times": {"this_property": ["Our DFT code, r²SCAN single point (22 atoms, 40 k-points): 19 s on 4 vCPUs (AMD EPYC).", "Our DFT code, HSE06 single point (22 atoms, 36 k-points): 82 s on 16 vCPUs (AMD EPYC).", "Our DFT code, r²SCAN single point with band energies (22 atoms, 100 k-points, bands at 4 k-points): 35 s on 4 vCPUs (AMD EPYC).", "Our DFT code, r²SCAN DFPT Γ-point phonons, permittivity and Born charges with their ground state (22 atoms, 40 k-points, further k-points of its own for the field's response): 1.8 min on 16 vCPUs (AMD EPYC).", "Our DFT code, r²SCAN DFPT Γ-point phonons with their ground state (22 atoms, 120 k-points): 3.3 min on 16 vCPUs (AMD EPYC).", "pydefect, finite-size charge corrections, 29 runs: 2 to 4 s each on 4 vCPUs, summing to 87 s.", "Its runs, timed or not, include those on the perfect crystal, and the semilocal search for the defect's structures."]}}